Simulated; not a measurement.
{"formula": "V2O5", "space_group": "Cmcm", "property": "point defect", "of": {"defect": "Ti on V's site"}, "method": {"name": "HSE06 supercell at one k-point, with the atoms held where r²SCAN+rVV10 left them after a search in PBEsol, and corrected for its size", "program": "VASP 6.6.1, with our DFT code for the band gap and the permittivities, and pydefect 0.10.1 for the correction"}, "notes": ["Charges from +3 to −1 were calculated, in a supercell of 70 atoms whose images lie 9.7 Å apart. There, at one mean-value k-point, away from Γ, VASP relaxed 17 defect structures with PBEsol, and then, with r²SCAN+rVV10, the best at each charge that the defect held. A relaxation stops, often at its first step in the second functional, once it is predicted to gain under 4 meV more in the first or 8 meV in the second, and that gain is counted. One that runs out of steps may have up to 50 meV left. The size correction (after Kumagai and Oba) uses a static permittivity of 3.4 to 17.3 by axis.", "VASP then ran HSE06 on five of the defect's structures and on the perfect cell, with the atoms held. Those are the states that were stable in r²SCAN or might become so, with any other spin that lay lowest in PBEsol but that neither of the two could hold, and the hybrid hasn't tested any other charge. The valence-band top is the perfect cell's highest level, moved by r²SCAN's step from its k-point to the true top, and the gap of 3.7 eV is HSE06's by our DFT code.", "This Ti has no valence electron left to give once the defect's charge is −1, so at +1 and +3 the further holes are on the host's atoms. Only the nearest neighbours are listed, so longer bonds may be left out.", "The remaining notes are on the crystal's structure and ground state.", "In our tests on thirteen oxides of pentavalent V, the gap in r²SCAN was from 13% narrower than the measured one to 30% wider, and more often wider."], "caution": "Some of these results are doubtful; see the notes after them.", "values": {"host_band_gap_eV": 3.7, "stable_charges": [3, 2, 1, -1], "transition_levels": [{"charges": "+3/+2", "above_valence_band_eV": 0.59, "below_conduction_band_eV": 3.11}, {"charges": "+2/+1", "above_valence_band_eV": 1.8, "below_conduction_band_eV": 1.9}, {"charges": "+1/-1", "above_valence_band_eV": 2.1, "below_conduction_band_eV": 1.6}]}, "structure": {"cell": {"a": 3.529, "b": 9.737, "c": 11.371}, "sites": [["V", "8f", 0, 0.2031, 0.1047], ["O", "4c", 0, 0.2706, 0.25], ["O", "8f", 0, 0.0433, 0.1197], ["O", "8f", 0, 0.2506, 0.5682]], "relaxed_in": "r²SCAN+rVV10", "starting_structure": "a calculated one from the Alexandria database"}, "ground_state": {"method": "r²SCAN+rVV10", "program": "our DFT code", "energy_above_hull_meV_per_atom": 58, "magnetic_order": "none"}, "notes_on_the_results": {"notes": ["As the Fermi level rises through the gap, the defect's charge goes from +3 to +2, then +1, then −1. (+3/+2) lies 0.59 eV above the valence-band top and 3.11 eV below the conduction-band bottom. (+2/+1) lies 1.80 eV above the valence-band top and 1.90 eV below the conduction-band bottom. (+1/−1) lies 2.10 eV above the valence-band top and 1.60 eV below the conduction-band bottom. It takes more than one electron at once (negative U), and there the charge 0 lies 0.32 eV higher.", "Counting from the valence-band top, the study from r²SCAN+rVV10's energies, in the same gap, has (+3/+2) at 0.48 eV; (+2/+1) at 1.66 eV; (+1/−1) at 2.16 eV.", "At a charge of −1, it has 4 O at 1.64 to 1.96 Å, where V had 4 O at 1.57 to 1.87 Å. At a charge of +1, it has 6 O at 1.81 to 2.09 Å, where V had 5 O at 1.57 to 2.02 Å (of which 1 O is now 2.79 Å away), and lies 1.7 Å off the site, and one O atom has moved 2.1 Å off its site, and two O have formed a bond of 1.42 Å. At a charge of +2, with one unpaired electron and 84% of the atoms' spin on two O, it has 6 O at 1.80 to 2.16 Å, where V had 5 O at 1.57 to 2.02 Å (of which 1 O is now 2.79 Å away), and lies 1.8 Å off the site, and one O atom has moved 1.7 Å off its site, and two O have formed a bond of 1.33 Å. At a charge of +3, it has 6 O at 1.83 to 2.21 Å, where V had 5 O at 1.57 to 2.02 Å (of which 1 O is now 2.59 Å away), and lies 1.9 Å off the site, and one O atom has moved 1.6 Å off its site, and two O have formed a bond of 1.42 Å.", "At a charge of +2, HSE06 leaves a force of 1.7 eV/Å, net of any in the perfect cell, on an atom, so that state might gain up to some tenths of an eV by relaxing.", "At a charge of +3 at least one starting structure didn't settle, or rearranged the whole cell, and is left out. Where Ti has a partly filled d or f shell, its levels are less sure, since its structures and spins come from semilocal functionals, and a hybrid too can misplace such a shell.", "In the study in r²SCAN, the last hole at a charge of +3 is bound hardly more deeply, if at all, than one that traps itself in the perfect crystal, which gains 0.49 eV with its self-interaction avoided. So it may belong or pass to the host, and that charge may not be stable. In such a compound of V, HSE06's gap may be too wide as well as too narrow, and the levels' depths err with it.", "The remaining notes are on the crystal's structure and ground state.", "The crystal lies 58 meV per atom above another structure of this formula, one from our own calculations in space group P4/n.", "Another structure of this formula, a measured one (COD 2020756) in space group Pmmn, lies 44 meV per atom below the crystal."], "on_the_method": {"known_error": "Only two deep acceptors' levels were checked, which were 0.06 and 0.13 eV deeper than measured."}}, "run_times": {"this_property": ["Our DFT code, r²SCAN single point, 2 runs (14 atoms): 4 s (48 k-points) and 14 s (192 k-points) on 4 vCPUs (AMD EPYC).", "Our DFT code, r²SCAN single point with band energies, 4 runs (14 atoms, 48 k-points): from 6 s (bands at 10 k-points) to 15 s (bands at 77 k-points) on 4 vCPUs (AMD EPYC), summing to 40 s.", "Our DFT code, HSE06 single point with band energies (14 atoms, 54 k-points, bands at 5 k-points): 76 s on 16 vCPUs (AMD EPYC).", "Our DFT code, r²SCAN single point with band energies (14 atoms, 96 k-points, bands at 4 k-points): 9 s on 4 vCPUs (AMD EPYC).", "Our DFT code, r²SCAN DFPT Γ-point phonons, permittivity and Born charges with their ground state (14 atoms, 80 k-points, further k-points of its own for the field's response): 30 s on 16 vCPUs (Intel Xeon).", "pydefect, finite-size charge corrections, 22 runs: 2 to 3 s each on 4 vCPUs (AMD EPYC), summing to 57 s.", "Its runs, timed or not, include those on the perfect crystal, and the semilocal search for the defect's structures."]}}